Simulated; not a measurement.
{"formula": "CuMg14AlO16", "space_group": "Pmmm", "property": "large polarons", "method": {"name": "r²SCAN, by Fröhlich's model and Feynman's solution of it, from the band masses, the Born charges and the vibrations at Γ", "program": "dft", "known_error": "In our tests on six simple semiconductors and halides, the electrons' coupling lay within 20% of the value that follows from measurements in five (listed by Devreese, arXiv:cond-mat/0004497) and was half of it in CuCl (whose measured phonon we took from memory), and holes, edges of d or f bands and compounds of Pb, Bi or Po weren't tested."}, "notes": ["Masses are in electron masses, at the polar phonons' energy from each band edge, and α is the Fröhlich coupling. The model leaves out short-range forces, which can trap a carrier whatever its α.", "The remaining notes are on the crystal's structure and ground state.", "r²SCAN binds monovalent Cu in oxides too weakly against divalent Cu and the metal, by about 0.1 eV for each Cu atom in our test against measurement. So it makes Cu₂O unstable against CuO and Cu, though the real one is stable.", "r²SCAN puts Cu's and Ag's filled d levels too high, so such a compound's gap is typically 0.8 to 1.5 eV too narrow, and can close."], "caution": "Some of these results are doubtful; see the notes after them.", "structure": {"cell": {"a": 4.176, "b": 8.404, "c": 8.468}, "sites": [["Cu", "1a", 0, 0, 0], ["Mg", "1e", 0, 0.5, 0], ["Mg", "1g", 0, 0.5, 0.5], ["Mg", "2o", 0.5, 0.2472, 0], ["Mg", "2p", 0.5, 0.2499, 0.5], ["Mg", "2s", 0.5, 0, 0.2447], ["Mg", "2t", 0.5, 0.5, 0.248], ["Mg", "4u", 0, 0.2477, 0.2453], ["Al", "1c", 0, 0, 0.5], ["O", "1b", 0.5, 0, 0], ["O", "1d", 0.5, 0, 0.5], ["O", "1f", 0.5, 0.5, 0], ["O", "1h", 0.5, 0.5, 0.5], ["O", "2m", 0, 0.262, 0], ["O", "2n", 0, 0.237, 0.5], ["O", "2q", 0, 0, 0.2844], ["O", "2r", 0, 0.5, 0.2558], ["O", "4v", 0.5, 0.2486, 0.2507]], "relaxed_in": "r²SCAN", "starting_structure": "a calculated one from the Materials Project"}, "values": {"electron_frohlich_coupling": 2.44, "electron_polaron_binding_meV": 162, "electron_polaron_mass_m_e": 0.62, "hole_frohlich_coupling": 10.7, "hole_polaron_binding_meV": null, "hole_polaron_mass_m_e": null, "mean_longitudinal_polar_phonon_meV": 64}, "ground_state": {"method": "r²SCAN", "program": "dft", "energy_above_hull_meV_per_atom": 55, "magnetic_order": "none"}, "notes_on_the_results": {"notes": ["ε∞ is 3.20 and ε₀ is 21.9, and 1/ε∞ − 1/ε₀, as a mean over directions, is 0.258. The longitudinal polar modes that screen most lie between 16 and 94 meV. One mean stands for them only roughly.", "Electrons: the conductivity mass is 0.38, and α uses ⟨√m⟩² = 0.38. Summed over the polar modes, α is 2.44, and with a mean phonon of 64 meV the length √(ħ/2mω) is 12.5 Å. The polaron is bound by 162 meV, and its mass is 0.62.", "Holes: the conductivity mass is 3.7, and α uses ⟨√m⟩² = 8.7. Summed over the polar modes, α is 10.69, and with a mean phonon of 69 meV the length √(ħ/2mω) is 2.5 Å. The polaron is bound by 1040 meV, and its mass is 13000. With the band's anisotropy, the coupling is taken to add to the polaron's mass as α = 20.86 would in a round band. By direction and band, the masses run from about 1.3 to 94 or more, so one mass stands for them only roughly. The polaron's binding and mass count as no value, since so strongly coupled a carrier may well trap itself and hop, which a large polaron's model doesn't describe.", "With so narrow a calculated gap, ε∞ and a light band's mass can be far off, and the polarons' values with them.", "The remaining notes are on the crystal's structure and ground state.", "Learned potentials relaxed some other structures of this formula and put them higher, and DFT didn't calculate them, so one may still be lower."]}, "run_times": {"this_property": ["r²SCAN DFPT Γ-point phonons, permittivity and Born charges with their ground state (32 atoms, 60 k-points, further k-points of its own for the field's response): 2.3 min on 16 vCPUs (AMD EPYC).", "r²SCAN single point with band energies (32 atoms, 32 k-points, bands at 56 k-points): 3 s on one H100 GPU.", "r²SCAN single point with band energies (32 atoms, 32 k-points, bands at 56 k-points): 18 s on 16 vCPUs (Intel Xeon).", "Together these used 41 vCPU-minutes and 3 s of an H100."]}}